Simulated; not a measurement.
{"formula": "V2O5", "space_group": "Pmmn", "property": "vacancy", "of": {"defect": "O vacancy", "site": ["O", "4e", 0.25, 0.1032, 0.4852], "charge": 0}, "method": {"name": "r²SCAN+rVV10 supercell, relaxed in a fixed cell", "program": "dft", "known_error": "In 25 pure metals the vacancy's energy was 0.3 eV from the measured one on average and up to 1.1 eV off, and O's in twelve oxides 0.8 eV and up to 1.9; no alloy or metallic compound was checked, and of magnetic compounds only two oxides, whose O vacancies were 0.3 and 0.9 eV too high."}, "notes": ["It is in a supercell of 112 atoms that repeats every 11.0 Å.", "In the compound the chemical potential of O is at most its element's, and wherever it is lower, the vacancy costs less by as much.", "Only the neutral defect was calculated, though in a crystal with a gap a charged one may cost less.", "An element's sites are numbered in the order in which the structure lists them.", "The remaining notes are on the crystal's structure and ground state.", "A real form can lie above another if it is made at high pressure or temperature. DFT can also misrank two forms, as r²SCAN puts rutile above anatase, and hcp Co above bcc.", "In our tests on thirteen oxides of pentavalent V, the gap in r²SCAN was from 13% narrower than the measured one to 30% wider, and more often wider."], "caution": "The crystal's structure or ground state is in some doubt; see the notes after the results.", "values": {"formation_energy_with_its_atom_put_in_its_element_eV": 2.06, "the_same_with_no_atom_moved_eV": 3.85, "element_as": "O₂ molecules", "change_of_net_moment_muB": 2.0}, "structure": {"origin_choice": 2, "cell": {"a": 3.535, "b": 11.563, "c": 4.222}, "sites": [["V", "4e", 0.25, 0.1018, 0.1119], ["O", "2a", 0.25, 0.25, 0.0065], ["O", "4e", 0.25, 0.1032, 0.4852], ["O", "4e", 0.25, 0.5687, 0.9962]], "relaxed_in": "r²SCAN+rVV10", "starting_structure": "a measured one from the Crystallography Open Database"}, "ground_state": {"method": "r²SCAN+rVV10", "program": "dft", "energy_above_hull_meV_per_atom": 13, "magnetic_order": "none"}, "notes_on_the_results": {"notes": ["Of the sites that DFT relaxed, the cheapest is O2.", "Relaxing moves the nearest atom, V, by 1.01 Å outwards. The distances that shorten by 0.4 Å or more, to under 3.6 Å, are 1 O–V from 2.65 to 1.68 Å, 1 O–V from 2.65 to 2.17 Å, 1 V–V from 4.22 to 3.54 Å and 2 O–V from 3.89 to 3.41 Å.", "The largest moments of single atoms, up to 0.6 μB, are on 1 V at 1.6 Å and 1 V at 5.8 Å from the empty site. No start put an electron on a chosen atom, so other placements may be lower. The crystal's gap in r²SCAN+rVV10 is 2.05 eV, and the vacancy leaves 1.0 electrons in it, about 1.6 eV above the valence band, and 1.0 electrons in levels about 0.1 eV under the conduction band. In so small a cell, the vacancy's energy can lie 0.5 eV from a lone one's.", "A learned potential (PET-OMat) gave DFT its first guess, and found no other low minimum by pushing the atoms around this vacancy. From the undistorted crystal, DFT reached the same energy. Further sites were relaxed only with that potential, which puts O1 and O3 higher, though it can misrank them.", "The remaining notes are on the crystal's structure and ground state.", "The crystal's relaxation began in space group Pmn2_1 with 14 atoms in the primitive cell, and ended within 0.03 Å of the higher symmetry of space group Pmmn.", "The crystal lies 13 meV per atom above another structure of this formula, one from our own calculations in space group P4/n."]}, "run_times": {"this_property": ["The learned potential PET-OMat, relaxations of a supercell with a vacancy (111 atoms, 3 defect positions): 3.4 min on 16 vCPUs (Intel Xeon).", "r²SCAN+rVV10 relaxation in a fixed cell, 5 runs (4 k-points): from 36 s (112 atoms, 7 steps) to 1.9 min (111 atoms, spin-polarised, 10 steps) on 16 vCPUs (AMD EPYC), summing to 6.2 min.", "r²SCAN+rVV10 single point, 8 runs (111 atoms, spin-polarised): from 30 s (4 k-points) to 1.8 min (16 k-points) on 16 vCPUs (AMD EPYC), summing to 5.8 min.", "r²SCAN+rVV10 single point, 2 runs (14 atoms): 7 s (32 k-points) and 13 s (128 k-points) on 4 vCPUs (AMD EPYC).", "Together these used 4.1 vCPU-hours.", "Its runs, timed or not, include those on the perfect crystal, but not any shared ones behind its element's energy."]}}